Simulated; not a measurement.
{"title": "A matched pair for the selective deposition of As-doped Si: AsH₃, with no inhibitor, on bare Ge and on SiO₂", "precursor": "AsH₃ [arsine]", "series": ["Selective deposition: AsH₃ [arsine], with no inhibitor, on two surfaces. The first is each member in turn, and the second is amorphous SiO₂ with 4.1 OH per nm²", "Selective deposition: each precursor, with no inhibitor, on two surfaces. The first is bare Ge(100), with buckled dimers (p(2×2)), and the second is amorphous SiO₂ with 4.1 OH per nm²"], "method": "Plane-wave PAW DFT, on periodic slabs. Learned potentials quenched any glass and proposed the poses and paths, and r²SCAN+rVV10 refined the lowest, so it gives the structures, bond lengths and charges. The other functionals' energies are single points on those structures, with hybrids only where the slab has a gap. A lower pose or path may exist, and only a few sorts of first reaction were searched.", "known_errors": "Such calculations failed our test of whether they predict a measured selectivity. A kinetic rule, which we fixed beforehand, turned their energies into a call of growth on one surface, on the other, or with no selectivity. It was right for 22 of 50 published cases (44%), where always saying “no selectivity” is right for 25. Of the 25 selective cases it got 6 and had 3 backwards, and it called 9 of the other 25 selective. Where all the functionals agreed it was right for 19 of 38. On 24 further cases it got 11, as does that same guess. This tests the slabs, the energies and that rule together, and says nothing of any one energy's accuracy. The simpler comparisons of rates that are given here weren't tested themselves, and neither they nor the methods' agreement should be read as a forecast of whether or where a film grows. Each surface is one small, ideal patch, which is taken to stay as it is. A rate is that of the most reactive site that was found, however scarce, so a face with few such sites can seem as reactive as one with many. Steps, grain boundaries, dirt, later reactions, the precursor's decomposition in the gas and the growth of nuclei are left out, so a ratio of first steps' rates isn't a film's selectivity. This method's transition states missed our check against measurements: r²SCAN+rVV10 put 18 of 19, mostly of small molecules on silicon and metals, lower against the gas than experiments do, and was off by 0.38 eV on average (76% of their mean size, or 3.7 decades in a rate at 250 °C), and rev-vdW-DF2 by 0.30 eV (59%). A second check judged r²SCAN+rVV10's mean errors by pass marks that we fixed beforehand. Its measurements are mostly of small molecules, and its desorptions mostly of weakly bound ones, near 200 K. The 55 free-energy barriers to desorption from metals were 22% off, mostly too high, which passes, but is no better than guessing one value for all (rev-vdW-DF2 was 30% off, mostly too low, and misses). Without Au and Ag r²SCAN+rVV10's error is 32%, which would miss. The 31 on bare oxides and graphite were 18% off, which passes (rev-vdW-DF2 was 29% off, and misses). The 20 prefactors of desorption were 1.5 decades off, mostly too high, which only just passes, but is no better than guessing one value for all. The 16 free-energy barriers to a first reaction on metals were 26% off, mostly too low, which misses (rev-vdW-DF2 was 26% off, mostly too low, and misses). The 14 free-energy barriers to a layer's decomposition on metals were 51% off, mostly too high, which misses, and is no better than guessing one value for all (rev-vdW-DF2 was 50% off, and misses). The worst was four times too high, in a perfect layer that left its fragments no free site, and 3 more layers gave no value. The 10 chances that a precursor reacts at a collision were 4.2 decades off, too high in 8, which misses, and is no better than guessing one value for all (rev-vdW-DF2 was 4.0 decades off, too high in 8, and misses). About half of those references are our estimates from the dose that saturates a face, whereas the calculation is for its best site. The 12 chances that H₂ or CH₄ reacts at a collision with a metal were 1.6 decades off, too high in 12, which passes (rev-vdW-DF2 was 1.0 decades off, too high in 10, and passes). The 43 full layers' densities were 27% off, which misses. On metals the outcome was right for 42 of 43 molecules that react on heating, and 18 of 27 that leave whole, which misses. Another 5 of its slowest cases hadn't ended. No rate was checked for a precursor of Mo, Ru or Hf, on a native oxide, or for any precursor on a layer. The SiO₂ slab isn't in its lowest form. The values here count from the slab as it was prepared, unless they say otherwise.", "definitions": "Energies are electronic ones, in eV, with no zero-point term. A binding energy, a top and a reaction energy count from the surface and the molecule apart, and are negative where they lie lower. A reaction's top is its highest saddle, or what stands in for one, and its products may lie higher still. Its barrier is that top above the whole molecule's bound state, as it's given. No barrier was searched between that state and the gas or a path's start, so the desorption barrier is taken as the binding's size. A reaction's values are those of the site where its path was followed, and its product may lie lower at another. A table of the fastest reaction's rates takes each method's own fastest at each temperature. A star marks what is bound to the surface, and ·H a molecule or ligand that has taken up a hydrogen.", "rates": {"about": "Rates are by transition-state theory, from each named method's energies on r²SCAN+rVV10's structures, with a value for each temperature. The spread is the range of the methods' logarithms. rev-vdW-DF2 and optB88-vdW are close kin, so their agreement shows little. Gases are ideal, with their translation, rigid rotation, symmetry number and spin. Calculated vibrations are r²SCAN+rVV10's harmonic ones, of the whole molecule and of the surface's light atoms that it engages. A small imaginary one counts as real, and any under 50 cm⁻¹ is raised to that. Estimated vibrations come from a rule of ours, which turns a gas's rigid motions into soft vibrations and is fitted to calculated ones, so their prefactors are only typical ones. On 919 calculated states, most of them outside that fit, it misses the free energy's thermal part by 12% on average (about 13-fold in a rate at 280 °C), and by far more with bulky ligands, so it's shifted to match a like calculated state where there is one. Every site is taken to cover 0.2 nm², to match the calculated one, to ignore its neighbours and to trap each molecule that strikes it while it's empty. Desorption follows from that by detailed balance. “At once” marks a constant over kT/h, about 10¹³ s⁻¹, where this theory fails and no spread is given. A reaction's rate is how fast an unreacted site is converted for good, if that were its only reaction. A product can fall back until its by-product leaves, or until a further step uses it up, which is assumed to take a second. Only the time that a site spends unreacted is counted, so a rate can exceed that step's. The rate includes the wait for a molecule, so it can't exceed the collisions, and methods that all reach that limit may still differ on the barrier. Tunnelling, other conformers and a weakly bound molecule's free gliding are left out, so the spread isn't the whole error. These are single steps on an ideal face, and not rates of growth.", "celsius": [400, 500, 600], "pressures_Pa": {"precursor": 10}}, "surfaces": {"bare Ge": {"is": "bare Ge(100), with buckled dimers (p(2×2))", "note": "The p(2×2) buckling stands in for the real face's closely related c(4×2).", "slab's_band_edges_from_the_vacuum_eV": {"r²SCAN+rVV10": {"highest_filled": -5.0, "lowest_empty": -4.58}, "HSE06-D3(BJ)": {"highest_filled": -5.1, "lowest_empty": -4.34}}}, "SiO₂": {"is": "amorphous SiO₂ with 4.1 OH per nm²", "note": "This is one patch of 1.5 nm² of one glass, whose sites differ from each other and from other patches'. It has strained small rings, and hollows about 5 Å deep.", "slab's_band_edges_from_the_vacuum_eV": {"r²SCAN+rVV10": {"highest_filled": -8.15, "lowest_empty": -1.93}, "HSE06-D3(BJ)": {"highest_filled": -9.09, "lowest_empty": -1.75}}}}, "precursor_on_the_clean_surfaces": {"bare Ge": {"cell": "1.28 nm², 72 atoms before the gas, 2×2 k-points and 510 eV", "doubts": ["Scissions were searched for within a row of dimers. One across the trough between two rows is given only if a pose fell that way, and its top might be lower, as one molecule's was by 0.25 eV."], "whole_molecule": {"held_by": "1 bond between its As and the face's Ge", "shortest_distances_Å": {"its As to the face's Ge": 2.53}, "binding_energy_eV": {"r²SCAN+rVV10": -0.82, "rev-vdW-DF2": -0.62, "optB88-vdW": -0.65, "HSE06-D3(BJ)": -0.97, "spread": "0.35 eV (43%)"}, "vibrations": "calculated", "desorption": {"log10_prefactor_per_second_at_500_C": 14.8, "log10_rate_constant_per_second": {"r²SCAN+rVV10": [10.0, 10.6, 11.1], "rev-vdW-DF2": [11.4, 11.9], "optB88-vdW": [11.2, 11.7, 12.0], "HSE06-D3(BJ)": [8.8, 9.6, 10.2]}}}, "fastest_reaction_by_r²SCAN+rVV10_at_500_C": {"equation": "AsH₃ → AsH₂* + H*", "doubts": ["Some of these results are doubtful; see the notes after them."], "sort": "scission of its As–H bond", "lengths_at_its_top_Å": {"As–H, parting": 1.79, "As–Ge, forming": 2.46, "H–Ge, forming": 1.89}, "barrier_eV": {"r²SCAN+rVV10": 0.41, "rev-vdW-DF2": 0.43, "optB88-vdW": 0.47, "HSE06-D3(BJ)": 0.5, "spread": "0.09 eV (22%)"}, "top_eV": {"r²SCAN+rVV10": -0.41, "rev-vdW-DF2": -0.19, "optB88-vdW": -0.18, "HSE06-D3(BJ)": -0.47, "spread": "0.29 eV (71%)"}, "reaction_energy_eV": {"rev-vdW-DF2": -1.22, "optB88-vdW": -1.26, "HSE06-D3(BJ)": -1.62}, "vibrations": "calculated", "log10_prefactor_per_second_at_500_C": 12.5, "notes_on_the_results": {"doubts": ["By r²SCAN+rVV10 at 500 °C its product mostly falls back, so its rate rests on the assumed further step, and would be higher if that is quicker."]}}}, "SiO₂": {"cell": "1.45 nm², 101 atoms before the gas, 1×1 k-points and 540 eV", "whole_molecule": {"held_by": "1 hydrogen bond between its As and the face's H", "shortest_distances_Å": {"its As to the face's H": 2.42}, "bader_charge_of_the_bound_molecule_e": 0.06, "binding_energy_eV": {"r²SCAN+rVV10": -0.42, "rev-vdW-DF2": -0.4, "optB88-vdW": -0.5, "HSE06-D3(BJ)": -0.53, "ωB97M-V": -0.43, "spread": "0.13 eV (31%)"}, "vibrations": "calculated", "desorption": {"log10_prefactor_per_second_at_500_C": 14.2, "log10_rate_constant_per_second": {"r²SCAN+rVV10": [12.3, 12.6, 12.7], "rev-vdW-DF2": [12.5, 12.7, 12.9], "optB88-vdW": [11.8, 12.1, 12.3], "HSE06-D3(BJ)": [11.5, 11.8, 12.1], "ωB97M-V": [12.3, 12.6, 12.7], "spread": [1.0, 0.9, 0.8]}}}, "fastest_reaction_by_r²SCAN+rVV10_at_500_C": {"equation": "O–H* + AsH₃ → O–AsH₂* + H₂", "sort": "exchange of its H with the face's O–H", "lengths_at_its_top_Å": {"O–H, parting": 1.68, "As–H, parting": 1.89, "H–H, forming": 0.82, "As–O, forming": 2.27}, "barrier_eV": {"r²SCAN+rVV10": 2.7, "rev-vdW-DF2": 2.47, "optB88-vdW": 2.46, "HSE06-D3(BJ)": 2.79, "ωB97M-V": 2.77, "spread": "0.33 eV (12%)"}, "top_eV": {"r²SCAN+rVV10": 2.28, "rev-vdW-DF2": 2.07, "optB88-vdW": 1.96, "HSE06-D3(BJ)": 2.26, "ωB97M-V": 2.34, "spread": "0.38 eV (17%)"}, "reaction_energy_with_the_by_product_in_the_gas_eV": {"r²SCAN+rVV10": 0.31, "rev-vdW-DF2": 0.24, "optB88-vdW": 0.11, "HSE06-D3(BJ)": 0.31, "ωB97M-V": 0.28, "spread": "0.20 eV (65%)"}, "desorption_barrier_of_the_by_product_eV": {"r²SCAN+rVV10": 0.09, "rev-vdW-DF2": 0.08, "optB88-vdW": 0.1, "HSE06-D3(BJ)": 0.11, "ωB97M-V": 0.09, "spread": "0.03 eV"}, "vibrations": "calculated and estimated", "log10_prefactor_per_second_at_500_C": 12.1}, "other_reactions": [{"equation": "AsH₃ → AsH₂* + H*, with the H going to the face's O, opening one of the face's Si–O bonds", "r²SCAN+rVV10": {"top_eV": 1.81, "reaction_energy_eV": 0.62}, "notes_on_the_results": {"doubts": ["At 500 °C its product mostly falls back."]}}]}}, "comparison": {"about": "These are calculated steps on ideal slabs, and no forecast of whether or where a film grows, even where the methods agree. A rule that we built on such steps called 22 of 50 published cases of selective deposition rightly (44%), where always saying “no selectivity” gets 25. What follows comes from the same states as the rates above. The precursor's uptake is how often an empty site gains it for at least a second. Where the bound molecule stays that long, every collision is assumed to count, less any that a calculated saddle before that state turns back. Otherwise it's the collisions times the chance of its likeliest reaction that leaves its central atom there. It has a range where a product can fall back or carry that atom off, or where the whole molecule, if it ignored its neighbours, would fill most sites but leaves within a second, as the further step that uses that state up takes a second or no time. Where r²SCAN+rVV10 has a by-product leave within that second, its calculated exit is the further step, and gives no range.", "log10_of_the_precursor's_uptake_on_bare Ge_over_that_on_SiO₂": {"r²SCAN+rVV10": ["12.2 to 20.2", "9.0 to 17.7", "6.5 to 15.7"], "rev-vdW-DF2": ["9.3 to 17.3", "6.4 to 15.0", "4.2 to 13.3"], "optB88-vdW": ["9.6 to 16.5", "6.7 to 14.3", "4.4 to 12.6"], "HSE06-D3(BJ)": ["11.9 to 20.2", "8.7 to 17.7", "6.2 to 15.8"], "spread": [3.7, 3.4, 3.2]}, "at_500_C": "By r²SCAN+rVV10, on bare Ge the precursor is taken up by reacting (AsH₃ → AsH₂* + H*), at about 10^-1 s⁻¹, or at about 10^4 s⁻¹ if that product, which can fall back, is used up at once. On bare Ge that reaction may have an easier way than the one that is given, so the rate may be too low. On SiO₂ the precursor is taken up by reacting (O–H* + AsH₃ → O–AsH₂* + H₂), at under 10^-10 s⁻¹. Its calculated uptake is at least tenfold faster on bare Ge by all 4 methods."}, "run_times": {"about": "Measured hours of all the calculations that this pair draws on, most of which other records share. A card is a GPU.", "programs": ["dft", "dft", "PET-MAD-S 1.6.0", "simple-dftd3 1.7"], "r²SCAN+rVV10": {"core_hours": 86.43}, "rev-vdW-DF2": {"core_hours": 7.84}, "optB88-vdW": {"core_hours": 5.26}, "HSE06-D3(BJ)": {"core_hours": 25.8}, "ωB97M-V": {"core_hours": 49.67, "card_hours": 0.01}, "searches, and other runs": {"core_hours": 66.31, "card_hours": 0.07}}}